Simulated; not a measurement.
{"formula": "Ca2PdGa5", "space_group": "Cmcm", "property": "orbital make-up of the electronic states", "method": {"name": "r²SCAN, with Löwdin's projections of the states", "program": "our DFT code", "known_error": "In our tests on 61 crystals, our DFT code and VASP agreed within 0.05 eV on a centre and 1 point on a share nine times in ten, but another choice of orbitals often changes a share by 10 to 60% of itself, and typically moves a centre by 0.1 eV, or by 0.3 for an early metal's d and 0.7 for a metal's p."}, "notes": ["Our DFT code projects the states on free atoms' orbitals, made orthogonal by Löwdin's method, and our own script averages over energy, so counts and shares are approximate.", "A shell's centre is the mean energy of the middle 80% of its filled states, over all its element's atoms, and its marks are the means around their 10% and 90% points. Its count includes its share of the bonds, so a formally empty shell has one too.", "Energies are from the Fermi level, and states are counted down to −12 eV, or −17 for Ga 4s and Ga 4p. A shell may have gaps between its marks, so its centre is a mean and needn't be a level. Weight in a distant band can pull a mark far out, and the centre too.", "Densities of states are of both spins, and are converged to about 5%, except beside narrow peaks and in dips. Those at the Fermi level are averaged over about 0.1 eV, so beside a steep edge they take in its tail.", "The rest of the states lies in shells that aren't named, such as most elements' outer s, or in no orbital, as between the atoms. Most metals' empty p shells aren't projected on, so their neighbours' counts and shares take in part of that weight.", "The empty d shell of Ca is projected on for the shares, and not for the counts.", "The d shell of Ca is wide enough to take in part of the neighbours' states, so its weight at the Fermi level can be too high."], "structure": {"cell": {"a": 4.216, "b": 16.659, "c": 9.132}, "sites": [["Ca", "4a", 0, 0, 0], ["Ca", "4c", 0, 0.1962, 0.25], ["Pd", "4c", 0, 0.5561, 0.25], ["Ga", "4c", 0, 0.4078, 0.25], ["Ga", "8f", 0, 0.1902, 0.6082], ["Ga", "8f", 0, 0.3556, 0.5265]], "relaxed_in": "r²SCAN", "starting_structure": "a calculated one from the Alexandria database"}, "values": {"filled_shells": {"Pd 4d": {"electrons_per_atom": 9.5, "centre_eV": -3.06, "lower_mark_eV": -4.0, "upper_mark_eV": -2.0}, "Ga 4s": {"electrons_per_atom": 1.2, "centre_eV": -6.31, "lower_mark_eV": -9.8, "upper_mark_eV": -1.8}, "Ga 4p": {"electrons_per_atom": 2.3, "centre_eV": -3.23, "lower_mark_eV": -7.9, "upper_mark_eV": -0.6}}, "states_at_the_fermi_level_per_eV_per_atom": 0.26, "mean_states_per_eV_per_atom_in_ranges_from_the_fermi_level": {"−1.5 to 0 eV": 0.37, "−0.3 to 0 eV": 0.26, "0 to 0.3 eV": 0.31, "0 to 1.5 eV": 0.33}, "shares_at_the_fermi_level_percent": {"Ga 4p": 56, "Ca 3d": 22, "Ga 4s": 8, "Pd 4d": 5, "the rest": 9}, "states_at_the_fermi_level_per_eV_per_atom_of_its_element": {"Ca 3d": 0.23, "Pd 4d": 0.099, "Ga 4s": 0.033, "Ga 4p": 0.23}}, "ground_state": {"method": "r²SCAN", "program": "our DFT code", "energy_above_hull_meV_per_atom": 75, "magnetic_order": "none"}, "notes_on_the_results": {"notes": ["Within 1.5 eV of the Fermi level the density of states, per eV and atom and averaged over about 0.1 eV, is highest (0.44) at −1.15 eV. Within 1.5 eV of the Fermi level it is lowest (0.24) at +0.75 eV."]}, "run_times": {"this_property": ["Our DFT code, r²SCAN single point with density of states, 2 runs (16 atoms, 324 k-points, 2,048-point k-mesh for the density of states): 71 to 77 s each on 16 vCPUs (AMD EPYC).", "Of these, the runs added for the analysis of the shells (methods run: r²SCAN) used 21 vCPU-minutes.", "Of these, the runs added for the analysis of the Fermi level (methods run: r²SCAN) used 19 vCPU-minutes.", "A calculation may also rest on runs that weren't added for it."]}}